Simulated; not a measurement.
{"formula": "SnGe3", "space_group": "P-4m2", "property": "dilute substitutional solute", "of": {"solute": "As"}, "method": {"name": "r²SCAN supercell, relaxed in a fixed cell and corrected for its strain", "program": "dft", "known_error": "In pure non-magnetic metals, plain r²SCAN missed 22 measured heats of solution by 0.13 eV on average and up to 0.5, 32 changes of volume by 0.6 Å³ and up to 3.8, with transition metals' the worst, and 18 bindings with a vacancy by 0.07 eV and up to 0.2, and all three heats at saturation were 0.3 to 0.7 eV too high; no compound was checked."}, "notes": ["One atom of As took the place of one of Ge or Sn in a supercell of 48 atoms that repeats every 11.1 Å, and the atoms were relaxed in the fixed cell. Each of three unlike sites was calculated.", "No site between the atoms was calculated. Each relaxation kept its starting symmetry, so a lower form with less would have been missed. Zero-point motion and the entropy of vibrations are left out.", "An element's sites are numbered in the order in which the structure lists them.", "The values leave out spin–orbit coupling.", "The remaining notes are on the crystal's structure and ground state.", "r²SCAN puts grey tin, the reference for Sn, about 0.1 eV per atom too far below white tin, the metal (against the real difference in Mehl et al., arXiv:2010.07168). So a metal's formation energy can be about 0.1 eV too high for each Sn atom, as our fit to measured intermetallics also finds, with a wide scatter. That changes its energy above the hull only where elemental Sn is a competing phase."], "caution": "Some of these results are doubtful; see the notes after them.", "values": {"replaces": "Ge", "site": ["Ge", "2g", 0, 0.5, 0.2675], "heat_of_solution_from_its_element_eV": 0.28, "chemical_potential_of_the_replaced_atom_for_that_heat_from_its_element_eV": 0.0, "heat_of_solution_at_saturation_eV": 0.43, "change_of_volume_Å3_per_solute_atom": 7.7}, "structure": {"cell": {"a": 4.17, "c": 5.929}, "sites": [["Sn", "1a", 0, 0, 0], ["Ge", "1c", 0.5, 0.5, 0.5], ["Ge", "2g", 0, 0.5, 0.2675]], "relaxed_in": "r²SCAN", "starting_structure": "an ordered model of a disordered alloy, made by putting other elements into a structure from the Materials Project or the Crystallography Open Database and relaxing it with the learned potential PET-OMat"}, "ground_state": {"method": "r²SCAN", "program": "dft", "energy_above_hull_meV_per_atom": 48, "magnetic_order": "none"}, "notes_on_the_results": {"notes": ["Its heat of solution on Ge2 is 0.28 eV, counted from black As (space group Cmce, not its usual form). That is for the growth of the host that favours the solute most, with a chemical potential, counted from the element at 0 K, of 0.00 eV for Ge, in equilibrium with elemental Sn. It would be 0.37 eV on Sn and 0.51 eV on Ge1, in the growth that favours each. At saturation the heat on Ge2 is 0.43 eV, with chemical potentials, counted from the elements at 0 K, of −0.15 eV for As and 0.00 eV for Ge, in equilibrium with elemental Ge and solid SnAs (structure by analogy). That heat depends on how stable solid SnAs really is, for which only a predicted structure was used. The higher that is, the less dissolves. The host lies 48 meV per atom above its competing phases, which set the chemical potentials. Its own atoms' are on average that much higher, and one element's may be several times that, which would shift the heats.", "Relaxing moves the nearest atoms: 2 Ge by 0.05 Å outwards on average; 2 Sn by 0.05 Å outwards on average. By the cell's stress and the host's bulk modulus, each atom of As would swell the crystal by 7.7 Å³, or 30% of a mean atom's volume. No moment was put on the solute.", "Only the neutral solute was calculated. The host's bands only touch or overlap slightly, so the real crystal may have a gap, and a charged solute may then cost less.", "The remaining notes are on the crystal's structure and ground state.", "The ground state's bands, in r²SCAN, touch or overlap only slightly, and that functional can close a real gap."]}, "run_times": {"this_property": ["Choice of a supercell: 2 s on 16 vCPUs (AMD EPYC).", "r²SCAN single point (4 atoms, 1,680 k-points): 70 s on 4 vCPUs (AMD EPYC).", "r²SCAN single point, 5 runs: from 23 s (4 atoms, 1,680 k-points) to 5.3 min (48 atoms, 140 k-points) on 16 vCPUs (AMD EPYC), summing to 16 min.", "r²SCAN relaxation in a fixed cell, 6 runs (48 atoms, 12 k-points): from 41 s (6 steps) to 67 s (7 steps) on 16 vCPUs (AMD EPYC), summing to 4.7 min.", "Together these used 5.5 vCPU-hours.", "Its runs, timed or not, include those on the perfect crystal, but not any shared ones behind its elements' energies and its competing phases."]}}